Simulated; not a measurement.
{"formula": "YNi2Sb", "space_group": "P6_3/mmc", "property": "electric field gradients and quadrupole couplings", "method": {"name": "r²SCAN", "program": "our DFT code", "known_error": "In our tests on 74 crystals, none a known magnet or with a U, 83 quadrupole couplings lay typically 10% from the measured ones, but small ones can be far off, and in four salts with nearly degenerate d orbitals Fe's Mössbauer splittings were mostly 1.6 to 3 times too large."}, "notes": ["The gradients are for atoms at rest. Vzz is the tensor's principal value of largest size. A coupling is the size of eQVzz/h, for the isotope's tabulated quadrupole moment Q (Stone, IAEA, INDC(NDS)-0833, 2021).", "Spin–orbit coupling is left out, which can move the gradients at and beside Sb. In our tests it moved some heavy elements' by next to nothing, and Bi's in Bi₂Se₃ by over half.", "The gradient at Ni is less sure than the known error says. In our repeats of gradients over 0.3 × 10²¹ V/m² that passed our other checks, our DFT code's and VASP's sizes differed by over a quarter at 17 of 48 sites of Ni and 12 of 44 of Ir, against 4% of all others.", "The gradients are those of the magnetic state, whose order, uneven filling of the orbitals or slight distortion can give a site a gradient or an asymmetry that the structure's symmetry forbids. Where it makes a site's atoms differ, the largest is given. An NQR line leaves out the hyperfine field of that order, which would split it."], "caution": "Some of these results are doubtful; see the notes after them.", "structure": {"cell": {"a": 4.272, "c": 8.833}, "sites": [["Y", "2c", "1/3", "2/3", 0.25], ["Ni", "4f", "1/3", "2/3", 0.5819], ["Sb", "2a", 0, 0, 0]], "relaxed_in": "r²SCAN", "starting_structure": "a calculated one from the Alexandria database"}, "values": {"sites": {"Y": {"Vzz_1e21_V_per_m2": -1.66, "asymmetry": 0.0}, "Ni": {"Vzz_1e21_V_per_m2": -2.36, "asymmetry": 0.0, "isotope": "61Ni", "quadrupole_coupling_size_MHz": 9.26, "highest_NQR_line_MHz": 4.63}, "Sb": {"Vzz_1e21_V_per_m2": 3.97, "asymmetry": 0.0, "Vzz_axis": "along c", "isotope": "121Sb", "quadrupole_coupling_size_MHz": 52.1, "highest_NQR_line_MHz": 15.6}}}, "ground_state": {"method": "r²SCAN", "program": "our DFT code", "energy_above_hull_meV_per_atom": 137, "magnetic_order": "ferromagnetic"}, "notes_on_the_results": {"notes": ["By Löwdin's projections, Sb's p orbital along the axis of Vzz holds 1.28 electrons, and the two across it 1.28 each on average. These counts move charge from anions to cations, so they compare only between sites with like neighbours, and to about 0.03 electron. In our tests an imbalance of under 0.2 electron followed the gradient poorly.", "At Y and Ni, a coarser mesh of k-points may change the gradient by up to a quarter, or by 0.04 × 10²¹ V/m² where it is small.", "The remaining notes are on the crystal's structure and ground state.", "DFT often gives a metal weak moments that the real one lacks, so this one's may not be real."]}, "run_times": {"this_property": ["Our DFT code, r²SCAN single point with electric field gradients, 2 runs (8 atoms, spin-polarised): 41 s (3,610 k-points) and 61 s (1,800 k-points) on 16 vCPUs.", "Our DFT code, r²SCAN single point (8 atoms, 864 k-points, spin-polarised): 51 s on 4 vCPUs (AMD EPYC).", "Together these used 31 vCPU-minutes."]}}